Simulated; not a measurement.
{"formula": "SrCa2CuF8", "space_group": "P-1", "property": "Bader charges", "method": {"name": "r²SCAN+U (U = 3 eV on Cu), with Bader's analysis of the density", "program": "our DFT code", "known_error": "In our tests on over 100 crystals, our DFT code's and VASP's mean charges of an element differed by 0.01 e in the median, and by about 0.3 e at most, in perchlorates, where our DFT code's match a calculation with all the electrons."}, "notes": ["Sites are numbered by element in the order of the structure's list, and are given only where an element's atoms differ by 0.05 e or more.", "A Bader charge is not an oxidation state: in a salt it's usually smaller, and in an alloy it also counts how the atoms share the space.", "Our own script averages the atoms' charges, and gives any maximum of the density on a bond between two like atoms of a non-metal or metalloid to those atoms.", "The remaining notes are on the crystal's structure and ground state.", "In our tests on five chlorides and bromides, the gap in r²SCAN with a U was up to 1.5 eV too narrow. We have tested no fluoride, whose gap may be several eV too narrow.", "r²SCAN+U can choose the wrong magnetic order, or give one to a crystal that really has none."], "caution": "The crystal's structure or ground state is in some doubt; see the notes after the results.", "values": {"mean_charges_e": {"Sr": 1.71, "Ca": 1.7, "Cu": 1.42, "F": -0.82}, "charges_of_unlike_sites_e": {"F1": -0.84, "F2": -0.79, "F3": -0.79, "F4": -0.85}, "mean_basin_volumes_Å3": {"Sr": 15.7, "Ca": 11.6, "Cu": 10.5, "F": 14.5}}, "structure": {"cell": {"a": 3.942, "b": 5.481, "c": 7.738, "alpha": 84.73, "beta": 89.01, "gamma": 85.31}, "sites": [["Sr", "1a", 0, 0, 0], ["Ca", "2i", 0.4908, 0.4794, 0.2591], ["Cu", "1b", 0, 0, 0.5], ["F", "2i", 0.032, 0.3221, 0.7604], ["F", "2i", 0.0528, 0.1833, 0.284], ["F", "2i", 0.4015, 0.7659, 0.4794], ["F", "2i", 0.5071, 0.7371, 0.9831]], "relaxed_in": "r²SCAN+U (U = 3 eV on Cu)", "starting_structure": "a calculated one from the Alexandria database"}, "ground_state": {"method": "r²SCAN+U", "program": "our DFT code", "energy_above_hull_meV_per_atom": 57, "magnetic_order": "ferromagnetic", "kind_of_order_is_decided_in_this_method": false}, "notes_on_the_results": {"notes": ["The remaining notes are on the crystal's structure and ground state.", "The magnetic order is undecided, since the lowest states are too close to rank with confidence.", "The gap depends on the order: in r²SCAN+U and on the same k-points, another state, with opposed spins and no net moment, has a gap that is 0.05 eV wider."]}, "run_times": {"this_property": ["Our DFT code, r²SCAN+U single point with Bader charges (12 atoms, 240 k-points, spin-polarised): 46 s on 16 vCPUs (AMD EPYC)."]}}